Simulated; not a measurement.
{"material": "amorphous SiO₂/largely crystalline HfO₂ with an oxide layer of 75% Pa and 25% Eu", "family": "dipole layers between amorphous silica and largely crystalline hafnia", "design": {"dopant": "Pa", "codopant": "Eu", "share": 25}, "added_cations_1e14_per_cm2": {"Eu": 1.81, "Pa": 5.44}, "method": "Learned potentials made this structure. NEP89 quenched the two films, and PET-MAD relaxed them, and then, with every mass set to 25 u, melted the middle of the stack at 5000 K, held it at 3200 K for 4.5 ps, cooled it to 1400 K in 9 ps and then to 100 K, and relaxed it. r²SCAN in VASP at 420 eV (PAW, Γ point, dipole correction) then relaxed it for up to 12 steps, towards 0.12 eV/Å. Atoms tagged 0 stayed where the potentials put them, and those tagged 2 moved as one body. A threshold shift is the vacuum step of a blank, which is the same stack with a layer of HfO₂, less this stack's. The learned potential is poor for open 4f shells, so it melted Y in place of Eu, and only the DFT relaxation tells the two apart. There Eu is trivalent, with its 4f electrons held in the core, so their levels are left out of the gap. Our DFT code has no PAW file of Eu, Gd or Yb with 4f in the core, so VASP calculated these cells. The undoped ones are our DFT code's.", "check_against_measurements": "This method missed its check: for six elements, differences between mean shifts were 0.32 V off, where 0.25 was allowed and predicting no change gives 0.44. That supports a large change's direction, and not its size. The other quantities are unchecked. No measured shift was compared for Eu. No measured shift was compared for Pa.", "limits": "There is no silicon channel, gate metal or fixed charge, and the layer was put at the interface by hand. The potentials have no explicit long-range electrostatics. PET-MAD's energies favour large dipoles more than r²SCAN's do, so it probably exaggerates differences between layers. The slab's free faces can set its gap. The melt's height is fixed by an assumed volume for each oxide, which the added thickness mostly repeats.", "note": "This is one small glass. Its step scatters from glass to glass by 0.6 to 1.2 V, depending on the layer, so only the mean of many is a prediction. A state's shares are of its weight inside VASP's PAW spheres, and another division would give other shares.", "zero_of_the_shifts": "The blank only adds HfO₂ to HfO₂, which should shift nothing, yet its vacuum step lies 0.26 ± 0.05 V from that of the stack with no layer, for an unknown cause. So the zero of these shifts is unsure by about that much, and those from the blank were mostly more negative than the measured ones.", "threshold_shift_of_all_cells_V": {"mean": -0.34, "standard_error": 0.055, "cells": 128, "mean_from_the_stack_with_no_layer": -0.075}, "r2SCAN": {"vacuum_step_hafnia_less_silica_eV": -1.698, "slab_gap_eV": 3.144, "highest_filled_state_shares": {"O": 0.89, "Si": 0.0, "Hf": 0.07, "Pa": 0.04, "Eu": 0.01}, "lowest_empty_state_shares": {"O": 0.02, "Si": 0.0, "Hf": 0.01, "Pa": 0.97, "Eu": 0.0}, "threshold_shift_V": 0.73, "largest_force_left_eV_per_angstrom": 0.094, "dopants": {"Eu": {"effective_coordination_number": 5.04, "oxygen_bond_angstrom": 2.294, "share_of_its_oxygens_on_Si": 0.27, "share_of_its_oxygens_on_Hf": 0.64}, "Pa": {"effective_coordination_number": 5.36, "oxygen_bond_angstrom": 2.177, "share_of_its_oxygens_on_Si": 0.38, "share_of_its_oxygens_on_Hf": 0.66}}, "Si_O_Si_bridges": 40, "oxygens_on_one_Si": 16, "O_O_bonds": 0}, "structure_from_the_learned_potentials": {"cell_angstrom": [10.5, 10.5, 30.0], "elements": "O O O Si O O Si O O Si Si Si O O Si Si O Si O Si O Si Si Si O O Si O Si O O O Si Si O O Si O O Si O O Si O O O O O O O O O O Si O Si Si O O Si O O O O O O O O Si O O O O Hf Hf O O O O O O O O Hf Hf O O Hf O O O Hf O O O O Hf Hf O O O O Hf O Hf O O O Hf O Hf Hf O O O O O Hf Hf Hf O O O Hf Hf O O Hf O Hf O O O Hf O Hf O O O O Hf O Hf O O O O O Pa O Pa O O O Pa Pa O O Pa O O O Eu O O Eu O Pa O O", "tags": "01101111001111000100001000001101110101111011110100001100111001111000101021211221222121121211111111222211122221221211122112212211122222112112221111111111111111111111111111", "positions_angstrom": [[9.99, 1.163, 5.536], [5.642, 3.377, 14.795], [2.258, 2.138, 20.936], [6.334, 0.602, 7.326], [10.25, 8.375, 9.521], [2.925, 6.414, 15.546], [9.868, 4.356, 10.819], [1.241, 9.43, 11.538], [8.33, 4.993, 8.029], [7.31, 4.896, 9.293], [0.358, 1.784, 9.45], [5.866, 9.438, 9.498], [1.94, 1.69, 9.846], [1.832, 2.805, 12.282], [10.016, 8.405, 7.917], [2.273, 7.023, 7.146], [2.165, 5.665, 6.248], [6.455, 7.078, 11.212], [5.89, 4.426, 8.612], [10.462, 2.546, 6.326], [2.137, 4.033, 8.318], [7.879, 7.685, 6.103], [9.334, 4.924, 13.879], [8.198, 4.75, 6.412], [9.816, 9.944, 7.416], [5.176, 10.099, 6.774], [4.969, 8.501, 6.996], [7.59, 0.715, 6.308], [6.664, 4.634, 14.928], [6.874, 6.321, 9.872], [8.616, 7.689, 7.541], [2.523, 7.195, 12.11], [3.518, 5.918, 11.96], [2.737, 1.988, 11.236], [2.608, 6.528, 8.671], [8.258, 4.322, 10.477], [9.007, 10.452, 6.091], [8.389, 10.363, 14.436], [2.989, 5.033, 10.705], [10.318, 9.501, 10.71], [6.127, 1.005, 12.366], [3.49, 7.952, 6.552], [1.757, 8.468, 12.75], [7.549, 6.939, 12.391], [10.203, 0.394, 9.909], [4.284, 2.457, 10.889], [8.546, 9.016, 5.339], [10.142, 4.016, 15.002], [6.987, 0.029, 8.691], [0.841, 7.789, 7.196], [8.214, 6.169, 5.569], [1.482, 3.083, 5.965], [6.494, 8.639, 10.741], [6.116, 2.023, 19.972], [6.249, 7.796, 6.258], [5.566, 3.624, 7.214], [2.005, 5.223, 9.444], [5.004, 6.562, 11.735], [10.249, 2.852, 10.475], [2.477, 4.132, 6.733], [10.492, 2.224, 7.908], [2.624, 2.829, 15.274], [3.323, 0.676, 12.106], [4.852, 10.494, 10.148], [7.81, 4.261, 13.79], [5.664, 2.043, 7.526], [4.088, 3.887, 6.585], [4.992, 8.235, 8.585], [4.839, 0.982, 11.453], [6.736, 4.058, 6.165], [0.443, 5.286, 9.983], [9.41, 3.754, 5.982], [3.441, 0.364, 22.647], [8.772, 0.2, 20.326], [2.028, 5.62, 23.132], [9.677, 1.904, 13.217], [2.231, 9.101, 20.889], [8.649, 2.122, 24.611], [8.651, 9.118, 24.612], [2.552, 3.826, 19.015], [0.913, 0.371, 22.846], [6.164, 3.872, 22.847], [0.591, 9.122, 24.658], [8.766, 3.849, 20.571], [9.945, 0.37, 24.239], [4.131, 0.492, 18.526], [1.435, 8.979, 17.208], [2.029, 9.12, 23.132], [7.475, 4.787, 16.331], [8.65, 5.622, 24.614], [7.463, 9.178, 20.964], [9.15, 3.47, 16.97], [7.277, 7.254, 18.939], [8.291, 1.984, 15.919], [7.372, 2.285, 21.013], [0.365, 8.015, 13.487], [3.529, 7.288, 20.531], [3.856, 4.447, 15.151], [8.692, 7.365, 22.654], [3.399, 9.118, 24.605], [8.693, 0.366, 22.656], [0.591, 2.121, 24.66], [0.799, 2.429, 19.266], [4.292, 9.605, 16.297], [0.769, 8.828, 19.245], [6.165, 0.373, 22.846], [3.44, 3.868, 22.648], [0.912, 3.87, 22.844], [4.692, 7.37, 24.233], [2.619, 8.921, 14.074], [7.281, 9.122, 23.139], [2.027, 2.122, 23.131], [10.019, 9.214, 20.85], [5.839, 2.121, 24.66], [4.681, 4.735, 17.076], [7.815, 5.62, 21.023], [4.685, 8.91, 19.997], [4.692, 0.37, 24.232], [9.945, 3.87, 24.238], [9.137, 0.169, 16.591], [10.314, 6.995, 19.625], [0.914, 7.37, 22.846], [6.166, 7.372, 22.848], [3.788, 3.87, 20.51], [4.692, 3.87, 24.233], [5.839, 5.62, 24.661], [0.573, 0.805, 15.744], [1.167, 5.487, 18.905], [4.759, 1.798, 20.838], [7.279, 2.122, 23.138], [3.398, 2.119, 24.602], [3.4, 5.622, 24.603], [0.592, 5.619, 24.658], [9.945, 7.37, 24.238], [9.588, 8.702, 15.866], [8.575, 7.497, 20.515], [3.442, 7.366, 22.647], [1.604, 0.479, 19.026], [7.184, 9.898, 16.908], [8.69, 3.869, 22.656], [7.28, 5.621, 23.14], [5.839, 9.123, 24.66], [3.277, 0.372, 20.367], [2.394, 5.553, 21.007], [9.132, 9.318, 11.787], [5.654, 5.885, 14.732], [4.772, 5.756, 20.029], [5.356, 7.401, 17.185], [6.147, 5.546, 18.192], [6.829, 0.775, 19.21], [5.801, 9.376, 18.208], [2.313, 7.254, 18.977], [5.621, 3.44, 19.342], [0.125, 4.3, 20.183], [0.787, 7.506, 15.656], [8.417, 8.476, 13.626], [9.851, 1.93, 20.597], [0.512, 3.802, 17.719], [4.56, 7.872, 15.075], [0.389, 6.263, 17.168], [8.166, 4.115, 18.669], [9.447, 9.768, 18.545], [7.509, 1.796, 13.808], [9.999, 4.752, 12.405], [3.49, 5.006, 13.284], [2.563, 0.284, 16.876], [6.193, 8.63, 14.203], [0.882, 2.229, 14.111], [9.686, 1.736, 17.991], [9.256, 6.39, 14.512]]}, "structure_after_r2SCAN": {"cell_angstrom": [10.5, 10.5, 30.0], "elements": "O O O Si O O Si O O Si Si Si O O Si Si O Si O Si O Si Si Si O O Si O Si O O O Si Si O O Si O O Si O O Si O O O O O O O O O O Si O Si Si O O Si O O O O O O O O Si O O O O Hf Hf O O O O O O O O Hf Hf O O Hf O O O Hf O O O O Hf Hf O O O O Hf O Hf O O O Hf O Hf Hf O O O O O Hf Hf Hf O O O Hf Hf O O Hf O Hf O O O Hf O Hf O O O O Hf O Hf O O O O O Pa O Pa O O O Pa Pa O O Pa O O O Eu O O Eu O Pa O O", "tags": "01101111001111000100001000001101110101111011110100001100111001111000101021211221222121121211111111222211122221221211122112212211122222112112221111111111111111111111111111", "positions_angstrom": [[9.99, 1.163, 5.536], [5.574, 3.346, 14.645], [2.095, 2.104, 20.757], [6.334, 0.602, 7.326], [10.227, 8.364, 9.518], [2.879, 6.368, 15.418], [9.872, 4.369, 10.779], [1.248, 9.399, 11.46], [8.33, 4.993, 8.029], [7.31, 4.896, 9.293], [0.35, 1.78, 9.429], [5.853, 9.438, 9.473], [1.933, 1.677, 9.79], [1.809, 2.818, 12.214], [10.016, 8.405, 7.917], [2.273, 7.023, 7.146], [2.165, 5.665, 6.248], [6.435, 7.088, 11.184], [5.89, 4.426, 8.612], [10.462, 2.546, 6.326], [2.137, 4.033, 8.318], [7.879, 7.685, 6.103], [9.275, 4.936, 13.794], [8.198, 4.75, 6.412], [9.816, 9.944, 7.416], [5.176, 10.099, 6.774], [4.969, 8.501, 6.996], [7.59, 0.715, 6.308], [6.573, 4.622, 14.79], [6.87, 6.33, 9.851], [8.616, 7.689, 7.541], [2.46, 7.124, 12.031], [3.504, 5.882, 11.893], [2.721, 2.008, 11.169], [2.608, 6.528, 8.671], [8.255, 4.33, 10.481], [9.007, 10.452, 6.091], [8.309, 10.369, 14.354], [2.996, 4.979, 10.655], [10.3, 9.504, 10.68], [6.04, 0.864, 12.281], [3.49, 7.952, 6.552], [1.752, 8.433, 12.66], [7.533, 6.939, 12.356], [10.178, 0.406, 9.909], [4.277, 2.44, 10.838], [8.546, 9.016, 5.339], [10.021, 3.982, 14.92], [6.987, 0.029, 8.691], [0.841, 7.789, 7.196], [8.214, 6.169, 5.569], [1.482, 3.083, 5.965], [6.456, 8.656, 10.741], [5.946, 1.995, 19.792], [6.249, 7.796, 6.258], [5.566, 3.624, 7.214], [1.996, 5.223, 9.422], [4.969, 6.579, 11.695], [10.256, 2.875, 10.428], [2.477, 4.132, 6.733], [10.492, 2.224, 7.908], [2.555, 2.771, 15.216], [3.255, 0.666, 12.027], [4.775, 10.475, 10.042], [7.738, 4.325, 13.656], [5.664, 2.043, 7.526], [4.088, 3.887, 6.585], [4.992, 8.235, 8.585], [4.766, 0.929, 11.361], [6.736, 4.058, 6.165], [0.437, 5.315, 9.955], [9.41, 3.754, 5.982], [3.258, 0.319, 22.433], [8.616, 0.141, 20.186], [1.846, 5.576, 22.918], [9.608, 1.943, 13.065], [2.056, 9.068, 20.712], [8.466, 2.077, 24.397], [8.468, 9.073, 24.399], [2.402, 3.785, 18.84], [0.73, 0.326, 22.632], [5.982, 3.827, 22.633], [0.409, 9.077, 24.444], [8.615, 3.796, 20.393], [9.762, 0.325, 24.025], [4.074, 0.495, 18.397], [1.341, 8.997, 17.057], [1.847, 9.076, 22.918], [7.394, 4.782, 16.188], [8.467, 5.577, 24.4], [7.291, 9.127, 20.759], [9.027, 3.444, 16.822], [7.134, 7.264, 18.759], [8.15, 1.956, 15.824], [7.198, 2.262, 20.836], [0.356, 8.052, 13.433], [3.382, 7.27, 20.337], [3.772, 4.389, 15.061], [8.51, 7.32, 22.44], [3.216, 9.073, 24.391], [8.51, 0.321, 22.442], [0.408, 2.077, 24.446], [0.668, 2.405, 19.098], [4.296, 9.571, 16.22], [0.628, 8.822, 19.084], [5.982, 0.328, 22.632], [3.257, 3.823, 22.435], [0.729, 3.826, 22.63], [4.51, 7.326, 24.02], [2.668, 8.854, 13.962], [7.098, 9.077, 22.925], [1.845, 2.077, 22.917], [9.854, 9.161, 20.686], [5.656, 2.076, 24.446], [4.64, 4.67, 16.917], [7.638, 5.574, 20.799], [4.5, 8.904, 19.838], [4.509, 0.325, 24.018], [9.762, 3.825, 24.024], [9.057, 0.144, 16.413], [10.148, 6.975, 19.439], [0.732, 7.325, 22.632], [5.983, 7.327, 22.634], [3.628, 3.843, 20.327], [4.51, 3.825, 24.019], [5.657, 5.575, 24.447], [0.49, 0.726, 15.447], [1.003, 5.471, 18.803], [4.596, 1.778, 20.672], [7.097, 2.077, 22.924], [3.215, 2.074, 24.388], [3.217, 5.577, 24.389], [0.41, 5.575, 24.444], [9.762, 7.325, 24.024], [9.529, 8.681, 15.708], [8.423, 7.454, 20.325], [3.259, 7.321, 22.433], [1.517, 0.46, 18.858], [7.149, 9.868, 16.829], [8.507, 3.824, 22.442], [7.097, 5.576, 22.926], [5.656, 9.078, 24.446], [3.147, 0.329, 20.187], [2.229, 5.525, 20.802], [9.127, 9.32, 11.768], [5.557, 5.861, 14.63], [4.607, 5.732, 19.826], [5.228, 7.338, 17.082], [6.074, 5.485, 18.075], [6.697, 0.75, 19.054], [5.713, 9.36, 18.077], [2.144, 7.245, 18.822], [5.464, 3.427, 19.186], [-0.035, 4.261, 20.057], [0.771, 7.5, 15.562], [8.431, 8.457, 13.589], [9.658, 1.888, 20.34], [0.324, 3.864, 17.632], [4.531, 7.829, 14.984], [0.329, 6.274, 17.037], [8.004, 4.026, 18.501], [9.351, 9.786, 18.401], [7.425, 1.792, 13.655], [10.019, 4.758, 12.367], [3.47, 4.949, 13.197], [2.532, 0.349, 16.678], [6.236, 8.519, 14.202], [0.796, 2.257, 13.995], [9.742, 1.702, 17.702], [9.284, 6.401, 14.429]]}, "run_times": ["melt and quench of 2 cells with the learned potential PET-MAD, 64 runs (170 atoms): 2,748 to 5,863 s each on 4 vCPUs (AMD EPYC, Intel Xeon).", "r²SCAN relaxation in VASP, 128 runs (170 atoms): 1,240 to 6,112 s each on 16 vCPUs (AMD EPYC, Intel Xeon).", "HSE06 single point in VASP, 4 runs (170 atoms): 1,778 to 3,280 s each on 16 vCPUs (AMD EPYC)."]}